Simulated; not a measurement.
{"formula": "Sc8PSe4S3", "space_group": "R-3m", "property": "optical response and colour of a metal", "method": {"name": "r²SCAN", "program": "dft", "known_error": "In our tests on 21 metals, its reflectance near 633 nm missed the measured one by 4 percentage points in the median, but by 19 to 28 in copper, TiN and AuAl₂, and in an earlier test by 38 in VN."}, "notes": ["The spectrum is that of independent particles, without local fields or spin–orbit coupling. The free electrons' damping isn't calculated, but taken as 0.1 eV. The transitions between bands are smeared by 0.1 eV, and their lifetimes, which would smooth peaks and dips, are left out.", "A reflectance is a flat surface's at normal incidence, and the colour is that of its mirror reflection in daylight. They and ε are means over polarisations. The film is free-standing and has that mean ε, and the sunlight is AM1.5G. The sphere is far smaller than the wavelength, and a value for a range is a mean over photon energy. The dip is the lowest clear local minimum from 390 to 750 nm, and its place is only rough.", "The lowest plasmon is taken as the first energy at which ε₁ rises through zero with an ε₂ under 2, or under 5 if that zero is sharp. The strongest peak of energy loss can lie far higher. Over 8 eV ε₁ often grazes zero, so the plasmon can be many eV wide, and another zero could have counted. Its energy hasn't been tested against measurement."], "values": {"unscreened_plasma_energy_of_free_electrons_eV": 3.59, "least_unscreened_plasma_energy_over_polarisations_eV": 2.77, "polarisation_of_plasmon_and_onset": "across c", "lowest_plasmon_eV": 18.85, "interband_onset_eV": null, "reflectance_percent": {"450 nm": 13, "550 nm": 35, "633 nm": 53, "650 nm": 56}, "permittivity_at_633_nm": {"ε1": -3.8, "ε2": 5.5}, "dip_in_reflectance": {"wavelength_nm": 460, "reflectance_percent": 13}, "interband_ε2": {"0.5 eV": 43, "0.75 eV": 12, "1 eV": 7.0, "1.25 eV": 17, "1.5 eV": 13, "2 eV": 5.0, "3 eV": 3.1, "5 eV": 8.4}, "plasmonic_quality_−ε1/ε2_at_633_nm": 0.69, "colour_CIELAB": {"L*": 66, "a*": 12, "b*": 37, "C*": 38}, "sunlight_absorbed_by_an_opaque_piece_percent": 47, "daylight_through_a_10_nm_film_percent": 67, "width_of_hyperbolic_range_eV": 0.45, "absorption_of_a_small_sphere_in_water_um2_per_um3": {"400 to 700 nm": 30, "700 to 1350 nm": 9.5}, "mean_interband_ε2_from_800_to_2500_nm": 15}, "structure": {"cell": {"a": 7.534, "c": 18.726}, "sites": [["Sc", "6c", 0, 0, 0.2594], ["Sc", "18h", 0.1644, 0.8356, 0.074], ["P", "3a", 0, 0, 0], ["Se", "3b", 0, 0, 0.5], ["Se", "9d", 0.5, 0, 0.5], ["S", "9e", 0.5, 0, 0]], "relaxed_in": "r²SCAN", "starting_structure": "a calculated one from the Alexandria database"}, "ground_state": {"method": "r²SCAN", "program": "dft", "energy_above_hull_meV_per_atom": 27, "magnetic_order": "none"}, "notes_on_the_results": {"notes": ["The free electrons' plasma energy is 3.59 eV (3.9 across c and 2.8 along c). The plasmon is given for light polarised across c, where the crystal conducts best. That polarisation's ε₁ first rises through zero at 2.38 eV, but with an ε₂ of 2.3 that is too damped to count as a plasmon. With such a loss a zero counts only if its width is under a fifth of its energy, and this one's width is 0.61 eV. The lowest zero that is sharp, or has little loss, is the plasmon at 18.85 eV.", "Up to 8 eV, the mean ε₂ of the transitions between bands has local peaks of 21 at 1.4 eV and 8.5 at 5.2 eV. For light polarised across c, the ε₂ of the transitions between bands is already over 1 at 0.3 eV, the lowest energy that is looked at, so no onset is given. A clear window, in which it stays under 1 just above the plasmon, is looked for only where the plasmon lies under 5 eV.", "At 633 nm, depending on the polarisation, it reflects 51% across c and 56% along c, a contrast of 5 points.", "Between 0.5 and 5 eV, a small sphere of it in water absorbs with its most prominent peak at 2.10 eV, where its cross-section for each volume is 48 μm² per μm³ and ε is −1.9 + 3.2i for the polarisation that absorbs most. The sphere's plasmon needs ε₁ near −3.5 and a small ε₂.", "From 0.76 eV to 1.21 eV the crystal is hyperbolic: ε₁ is negative for one polarisation and positive for another, and in both larger in size than ε₂. The loss matters least at 0.92 eV, where ε is −32 + 10i across c and 16 + 5.5i along c. Its lower end is set by the positive ε₁, and just beyond it ε is 5.1 + 5.2i along c. Its upper end is set by the positive ε₁, and just beyond it ε is 28 + 30i along c."]}, "run_times": {"this_property": ["r²SCAN single point with independent-particle optics (16 atoms, 6×6×6 k-mesh, 218 bands, k·p interpolation between the k-points): 2.2 min on 4 vCPUs (AMD EPYC)."]}}